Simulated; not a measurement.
{"formula": "KVH2Cl8", "space_group": "P-1", "property": "effective masses", "method": {"name": "r²SCAN+rVV10 without spin–orbit coupling or phonons, as the bare bands' conductivity masses, averaged over each edge's carriers at 300 K", "program": "The DFT code and BoltzTraP2 26.3.1"}, "notes": ["A carrier's mass is the harmonic mean over directions.", "The distance to the next band is the least at one k-point, among the states within 0.1 eV of the edge.", "Coordinates of k are in the reciprocal axes of the conventional cell."], "caution": "Some of these results are doubtful; see the notes after them.", "values": {"electron_mass_mₑ": 5.8, "electron_masses_by_direction_mₑ": {"at 14° from b": 3.3, "at 15° from the normal to the bc plane": 5.2, "at 2° from the normal to the ab plane": 50}, "electron_mass_within_layers_mₑ": 8.0, "electron_density_of_states_mass_mₑ": 11, "effective_density_of_conduction_states_at_300_K_per_cm3": 8.6e+20, "conduction_bottom_at": "zone-boundary point k = (0, 0, 0.5)", "distance_to_the_next_conduction_band_eV": 0.0, "hole_mass_mₑ": 3.0, "hole_masses_by_direction_mₑ": {"at 12° from [1−10]": 1.9, "at 11° from [110]": 2.3, "normal to the ab plane": 28}, "hole_mass_within_layers_mₑ": 3.6, "hole_density_of_states_mass_mₑ": 5.1, "effective_density_of_valence_states_at_300_K_per_cm3": 2.9e+20, "valence_top_at": "near k = (0.12, −0.41, 0.03)", "distance_to_the_next_valence_band_eV": 0.06}, "structure": {"cell": {"a": 5.943, "b": 6.052, "c": 8.54, "alpha": 75.2, "beta": 80.02, "gamma": 77}, "sites": [["K", "1a", 0, 0, 0], ["V", "1b", 0, 0, 0.5], ["H", "2i", 0.4585, 0.7115, 0.2748], ["Cl", "2i", 0.142, 0.2184, 0.2603], ["Cl", "2i", 0.0841, 0.2418, 0.634], ["Cl", "2i", 0.3561, 0.7749, 0.5252], ["Cl", "2i", 0.5114, 0.6969, 0.1222]], "relaxed_in": "r²SCAN+rVV10", "starting_structure": "a calculated one from the Alexandria database"}, "ground_state": {"method": "r²SCAN+rVV10", "program": "dft", "energy_above_hull_meV_per_atom": 36, "magnetic_order": "none"}, "notes_on_the_results": {"notes": ["HSE06 puts the conduction bottom at Γ, so the electrons' masses may differ from these.", "HSE06 puts the valence top at Γ, so the holes' masses may differ from these.", "The gap of these bands, 1.08 eV, is well under HSE06's with spin–orbit coupling, 1.93, so their edges may be other states than the real ones, or have other shapes.", "The remaining notes are on the crystal's structure and ground state.", "At its size, the gap in r²SCAN+rVV10 is typically 20 to 40% too narrow, by our tests, and can be under half the real one."], "on_the_method": {"known_error": "We have no test on bands as narrow as its electrons', whose masses depend strongly on the functional, and whose real carriers often hop as small polarons."}}, "run_times": {"this_property": ["r²SCAN+rVV10 single point with band energies, 5 runs (12 atoms, 36 k-points): from 6 s (bands at 298 k-points) to 16 s (bands at 320 k-points) on 16 vCPUs, summing to 44 s.", "r²SCAN+rVV10 single point with band energies (12 atoms, 36 k-points, bands at 1 k-point): 7 s on 4 vCPUs (Intel Xeon).", "BoltzTraP2, band interpolation and Boltzmann transport (12 atoms, 7 bands, 621 irreducible k-points): 10 s on 4 vCPUs (AMD EPYC).", "Together these used 13 vCPU-minutes."]}}